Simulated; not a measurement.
{"formula": "FeCoB", "space_group": "Fmmm", "property": "surface energy and work function", "of": {"face": "(1 1 1)", "termination": "Co, with B at 0.27 Å beneath it as cut"}, "method": {"name": "r²SCAN on a slab", "program": "dft", "known_error": "In our r²SCAN tests on four faces of Fe and Ni, work functions were 0.25 to 1.0 eV too low, and Fe's mean surface energy matched measurement; other magnets' are untested."}, "notes": ["The slab was started in the crystal's magnetic order, and no other was tried at the face.", "The surface stress is rough: in our test on one face of a metal, it went from 0.8 to 1.9 N/m with the mesh and the thickness.", "The moments are sizes, for each element's outermost atoms, however deep those lie. Each is within a sphere whose radius is about 0.4 of its atom's shortest bond, so a change in that bond at the face changes the value by that alone.", "The cut breaks 36.4 Fe–Co (2.66 to 2.67 Å), 12.1 Co–B (2.14 Å), 12.1 Co–Co (2.39 to 2.40 Å), 12.1 Fe–B (2.16 Å), 6.1 B–B (2.08 Å) and 6.1 Fe–Fe (2.41 Å) bonds per nm², for the two new faces together.", "The slab is bare and stoichiometric. A learned potential (PET-OMat) chose its cut and starting positions, from which r²SCAN relaxed it. A reconstruction may have been missed, and no other thickness was tried.", "The remaining notes are on the crystal's structure and ground state.", "r²SCAN puts the magnetic metals Cr, Fe and Co too low in energy beside many of their compounds, so one that has been made can seem unstable, most of all where that element is among its competing phases.", "r²SCAN can give a metal moments that are too large, or that the real one lacks, and can choose the wrong order."], "structure": {"cell": {"a": 4.163, "b": 7.084, "c": 7.185}, "sites": [["Fe", "8h", 0, 0.1645, 0], ["Co", "8i", 0, 0, 0.3334], ["B", "8f", 0.25, 0.25, 0.25]], "relaxed_in": "r²SCAN", "starting_structure": "a calculated one from the Materials Project", "slab": {"atoms": 24, "thickness_A": 12.8, "surface_cell": {"a": 4.11, "b": 4.15, "gamma": 104.7}}}, "values": {"surface_energy_J_per_m2": 2.68, "work_function_eV": 4.38, "tensile_surface_stress_averaged_over_directions_N_per_m": 2.5, "outer_atoms_move_out_from_slab_middle_A": {"Co": -0.1}, "moment_within_spheres_of_topmost_atoms_μB": {"Co": 1.66, "Fe": 2.72}, "their_moment_within_spheres_in_the_crystal_μB": {"Co": 1.5, "Fe": 2.4}}, "ground_state": {"method": "r²SCAN", "program": "dft", "energy_above_hull_meV_per_atom": 45, "magnetic_order": "ferromagnetic"}, "notes_on_the_results": {"notes": ["Another cut of this face gives 2.7 J/m²."]}, "run_times": {"this_property": ["The learned potential PET-OMat, first guess at the structure, which DFT may not use (6 atoms): 8 s on 4 vCPUs (Intel Xeon).", "The learned potential PET-OMat, screening and relaxations of candidate slabs, 4 runs (at most 96 atoms): from 33 s (1 face) to 2.1 min (14 faces) on 16 vCPUs, summing to 4.0 min.", "r²SCAN relaxation in a fixed cell (24 atoms, 81 k-points, spin-polarised, cell with vacuum, 4 steps): 5 s on one H100 GPU.", "r²SCAN single point, 3 runs (spin-polarised): from 23 s (6 atoms, 4,116 k-points) to 1.8 min (24 atoms, 196 k-points, cell with vacuum) on 16 vCPUs (AMD EPYC), summing to 3.3 min.", "r²SCAN relaxation in a fixed cell, 4 runs (spin-polarised, cell with vacuum): from 21 s (18 atoms, 81 k-points, 5 steps) to 2.8 min (36 atoms, 45 k-points, 5 steps) on 16 vCPUs, summing to 5.4 min.", "r²SCAN single point, 6 runs (spin-polarised): from 12 s (6 atoms, 3,724 k-points) to 5.2 min (36 atoms, 112 k-points, cell with vacuum) on 16 vCPUs, summing to 8.2 min.", "Together these used 5.6 vCPU-hours and 5 s of an H100.", "These runs were for 5 cuts of its faces together."]}}